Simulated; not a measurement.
{"formula": "Ag3Cu2F7", "space_group": "I4/mmm", "property": "magnetic moments under pressure", "method": {"name": "r²SCAN, from cells of slightly less and more volume with the shape and atoms relaxed, at 0 K", "program": "dft", "known_error": "In our tests of r²SCAN on three strongly magnetic metals, the net moment's fall with pressure was within 12% of the measured one in two of them, but three times too small in YFe₂, and in 29 crystals whose d ln m/d ln V was 1 or more, another meta-GGA found no magnetic order in half, and typically differed by a factor of two in the rest."}, "notes": ["The remaining notes are on the crystal's structure and ground state.", "Without a U, r²SCAN can turn an insulating oxide or halide with moments into a metal.", "r²SCAN can give a metal moments that are too large, or that the real one lacks, and can choose the wrong order."], "caution": "The crystal's structure or ground state is in some doubt; see the notes after the results.", "structure": {"cell": {"a": 4.031, "c": 19.223}, "sites": [["Ag", "2a", 0, 0, 0], ["Ag", "4e", 0, 0, 0.1826], ["Cu", "4e", 0, 0, 0.3999], ["F", "2b", 0, 0, 0.5], ["F", "4e", 0, 0, 0.3005], ["F", "8g", 0, 0.5, 0.0965]], "relaxed_in": "r²SCAN", "starting_structure": "a calculated one from the Alexandria database"}, "values": {"log_moment_slope_with_log_volume": 0.16, "hydrostatic_bulk_modulus_GPa": 83.9}, "ground_state": {"method": "r²SCAN", "program": "dft", "energy_above_hull_meV_per_atom": 51, "magnetic_order": "antiferromagnetic"}, "notes_on_the_results": {"notes": ["With 2% less and more volume (steps of 0.02 in ln V), and the shape and atoms relaxed, in the same magnetic order, the pressure changes by +1.79 and −1.57 GPa, which is a bulk modulus of 83.9 GPa. Each 1% of volume changes a by 0.43% and c by 0.13%.", "The integral of the spin density's size, which is 0.17 μB per atom, changes by −0.34% when squeezed and by +0.30% when stretched, so d ln m/d ln V is 0.16.", "The remaining notes are on the crystal's structure and ground state.", "The Cu ions lie on a symmetry axis and, by a rough count from the net moment, may have their d level partly filled, and no run started from a Jahn–Teller distortion that alternates from ion to ion. So r²SCAN could have missed a gap that needs such a distortion, or an order of the orbitals or charges."]}, "run_times": {"this_property": ["r²SCAN relaxation in a fixed cell, 7 runs (12 atoms, 576 k-points, spin-polarised): from 32 s (2 steps) to 68 s (4 steps) on 16 vCPUs (Intel Xeon), summing to 5.2 min."]}}